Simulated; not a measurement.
{"formula": "Mg5CdS6", "space_group": "C2/m", "property": "point defect", "of": {"defect": "Li on Cd's site"}, "method": {"name": "HSE06 supercell at one k-point, with the atoms held where r²SCAN left them after a search in PBEsol, and corrected for its size", "program": "VASP 6.6.1, with our DFT code for the band gap and the permittivities, and pydefect 0.10.1 for the correction", "known_error": "Only two deep acceptors' levels were checked, which were 0.06 and 0.13 eV deeper than measured."}, "notes": ["Charges from +1 to −1 were calculated, in a supercell of 48 atoms whose images lie 9.8 Å apart. There, at one mean-value k-point, away from Γ, VASP relaxed nine defect structures with PBEsol, and then, with r²SCAN, the best at each charge that the defect held. A relaxation stops, often at its first step in the second functional, once it is predicted to gain under 4 meV more in the first or 8 meV in the second, and that gain is counted. One that runs out of steps may have up to 50 meV left. The size correction (after Kumagai and Oba) uses a static permittivity of 16.6 to 16.9 by axis.", "This Li has no valence electron left to give once the defect's charge is −1, so at +1 the further holes are on the host's atoms. Only the nearest neighbours are listed, so longer bonds may be left out.", "The remaining notes are on the crystal's structure and ground state.", "The gap in r²SCAN is typically 20 to 30% too narrow, by our tests."], "caution": "Some of these results are doubtful; see the notes after them.", "structure": {"cell": {"a": 6.436, "b": 11.143, "c": 6.434, "beta": 109.52}, "sites": [["Mg", "2a", 0, 0, 0], ["Mg", "4g", 0, 0.3349, 0], ["Mg", "4h", 0, 0.1674, 0.5], ["Cd", "2d", 0, 0.5, 0.5], ["S", "4i", 0.244, 0, 0.7561], ["S", "8j", 0.2448, 0.1704, 0.2466]], "relaxed_in": "r²SCAN", "starting_structure": "a calculated one from the Alexandria database"}, "values": {"host_band_gap_eV": 3.06, "stable_charges": [1, -1], "transition_levels": [{"charges": "+1/-1", "above_valence_band_eV": 0.22, "below_conduction_band_eV": 2.85}]}, "ground_state": {"method": "r²SCAN", "program": "our DFT code", "energy_above_hull_meV_per_atom": 26, "magnetic_order": "none"}, "notes_on_the_results": {"notes": ["VASP then ran HSE06 on three of the defect's structures and on the perfect cell, with the atoms held. Those are the states that were stable in r²SCAN or might become so, and the hybrid hasn't tested any other charge. The valence-band top is the perfect cell's highest level, moved by r²SCAN's step from its k-point to the true top, and the gap of 3.1 eV is HSE06's by our DFT code.", "As the Fermi level rises through the gap, the defect's charge goes from +1 to −1. (+1/−1) lies 0.22 eV above the valence-band top and 2.85 eV below the conduction-band bottom. It takes more than one electron at once (negative U), and there the charge 0 lies 0.18 eV higher by a hydrogen-like estimate.", "Counting from the valence-band top, the study from r²SCAN's energies, in the same gap, has (+1/−1) at 0.16 eV.", "At a charge of −1, it has 6 S at 2.67 Å, where Cd had 6 S at 2.68 Å. At a charge of +1, it has 6 S at 2.42 to 2.78 Å, where Cd had 6 S at 2.68 Å, and lies 0.4 Å off the site, and 2 S atoms have moved 0.8 Å towards the defect's site, and two S have formed a bond of 2.16 Å.", "HSE06 often makes so wide a gap too narrow, by a few tenths of an eV or, in the widest, by over 2 eV, so levels may lie further from one edge or both than is given, and one just inside the true gap may be missed."]}, "run_times": {"this_property": ["Our DFT code, r²SCAN single point (12 atoms, 36 k-points): 10 s on 4 vCPUs (AMD EPYC).", "Our DFT code, HSE06 single point with band energies (12 atoms, 36 k-points, bands at 3 k-points): 44 s on 16 vCPUs (AMD EPYC).", "Our DFT code, r²SCAN single point with band energies (12 atoms, 100 k-points, bands at 4 k-points): 17 s on 4 vCPUs (AMD EPYC).", "Our DFT code, r²SCAN DFPT Γ-point phonons, permittivity and Born charges with their ground state (12 atoms, 80 k-points, further k-points of its own for the field's response): 46 s on 16 vCPUs (AMD EPYC).", "pydefect, finite-size charge corrections, 14 runs: 2 to 3 s each on 4 vCPUs (AMD EPYC), summing to 35 s.", "Its runs, timed or not, include those on the perfect crystal, and the semilocal search for the defect's structures."]}}